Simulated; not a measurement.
{"material": "amorphous Al₉₃Hf₇ oxide", "family": "amorphous high-κ oxides", "design": {"base": "Al", "second": "Hf", "second_percent": 7, "third": null, "third_percent": 0, "fourth": null, "fourth_percent": 0, "nitrogen": 0}, "nominal_atomic_percent": {"Al": 36.69, "Hf": 2.76, "O": 60.55}, "method": "One cell of this glass, which learned potentials quenched from the melt and DFT then relaxed. One cell's values scatter about the glass's. Springs kept the hot anions from pairing. So fast a quench leaves more disorder than a real glass has, and the composition may really crystallise or unmix. VASP then calculated the cells in r²SCAN+rVV10 at one k-point, without spin. A cell counts as relaxed if no force is over 0.15 eV/Å. A learned potential proposes how the ions follow a strain or a field, and directions in which it slides are pinned. That can leave one cell's modulus a fifth too high. The moduli are Voigt's averages, an upper bound. Neighbours are counted within 1.32 times the cation's usual distance to its three nearest anions, and their means are over the cations. The mean bond length averages each kind of bond's median. The formation energy is from the elements' crystals and molecules, whose runs had their own cutoff and k-meshes, with no correction. The electrons' responses are plain r²SCAN's. The spectrum is of independent electrons on a finer mesh, with the empty bands raised by HSE06's shift. Tauc's line is fitted where α is 30,000 to 200,000 per cm, and no gap is given where it ends well below the cells' lowest transitions. The index is at 633 nm, from ε∞ in a finite field, with that spectrum's dispersion.", "check_against_measurements": {"summary": "Against measurements on dense films and bulk glasses of oxides and oxynitrides, this method's mean error, and its root-mean-square error in a change, were: density 1% low and 5% (45 cases); Young's modulus 18% low and 21% (29 cases); index 1% high and 3% (34 cases); dielectric constant κ 3% low and 37% (76 cases); Tauc gap 13% low and 23% (31 cases, and 1 with no value). Over amorphous materials of all sorts, they were 1% high and 2% for 50 bond lengths, and 1% high and 13% for 53 coordination numbers. No formation energy or thermal conductivity was compared.", "properties": {"density": {"bar": "met", "least_change_taken_as_resolved": "12%"}, "Young's modulus": {"bar": "missed, with an error in a change of 21% (23% among films), against a bar of 11% and 64% for predicting no change", "least_change_taken_as_resolved": "26%"}, "refractive index": {"bar": "missed, with an error in a change of 4.1% among films, against a bar of 3.5% and 19% for predicting no change", "least_change_taken_as_resolved": "7%"}, "dielectric constant κ": {"bar": "missed, with an error in a change of 37% (45% among films), against a bar of 15% and 90% for predicting no change", "least_change_taken_as_resolved": "57%"}, "Tauc gap": {"bar": "missed, with an error in a change of 23%, against a bar of 9% and 39% for predicting no change", "least_change_taken_as_resolved": "26%"}, "mean bond length": {"bar": "missed, with an error in a change of 2.7% among films, against a bar of 2% and 22% for predicting no change", "least_change_taken_as_resolved": "4%"}, "mean coordination number": {"bar": "missed, with an error in a change of 13% (15% among films), against a bar of 10% and 69% for predicting no change", "least_change_taken_as_resolved": "17%"}}}, "atoms_in_the_cell": {"Al": 36, "Hf": 3, "O": 60}, "density_g_per_cm3": 3.696, "youngs_modulus_gpa": 146.771, "mean_coordination": 4.513, "mean_bond_length_angstrom": 1.83, "formation_energy_ev_per_atom": -3.244, "bulk_modulus_gpa": 100.568, "shear_modulus_gpa": 58.392, "failures": [], "structure_from_the_learned_potential": {"cubic_cell_side_angstrom": 10.368, "positions_angstrom": {"Al": [[8.333, 8.137, 3.586], [2.626, 3.886, 4.566], [7.034, 2.833, 5.164], [9.171, 7.36, 6.072], [6.573, 6.569, 7.653], [7.911, 5.159, 2.958], [4.797, 8.513, 6.799], [7.175, 9.501, 8.917], [3.069, 10.296, 1.446], [2.712, 10.221, 8.559], [0.964, 2.152, 6.68], [7.157, 9.99, 5.778], [8.588, 1.594, 7.62], [6.917, 7.507, 0.932], [10.237, 9.622, 7.78], [7.379, 4.7, 9.962], [7.431, 1.567, 10.212], [10.06, 2.733, 3.73], [0.392, 5.767, 3.84], [4.758, 1.427, 9.927], [0.241, 4.557, 8.731], [4.214, 1.523, 3.164], [2.763, 5.885, 6.573], [5.097, 6.088, 4.666], [10.263, 4.367, 1.002], [9.442, 8.983, 0.842], [9.061, 7.031, 9.035], [1.881, 0.595, 4.183], [2.908, 5.143, 9.852], [5.392, 9.073, 3.587], [6.125, 3.331, 7.863], [7.547, 0.959, 3.172], [9.695, 1.285, 1.529], [1.102, 8.365, 2.778], [1.216, 7.511, 9.496], [1.639, 8.028, 5.678]], "Hf": [[5.291, 3.812, 2.113], [3.581, 7.02, 1.691], [3.922, 1.717, 6.629]], "O": [[2.542, 3.107, 6.141], [7.093, 9.518, 3.189], [8.133, 8.599, 5.339], [5.202, 7.69, 0.943], [7.733, 8.977, 0.389], [10.142, 7.549, 0.122], [3.597, 5.287, 5.116], [6.766, 3.049, 9.619], [9.201, 4.509, 9.893], [10.041, 0.803, 7.018], [3.356, 0.309, 10.125], [2.33, 1.043, 2.549], [9.391, 1.063, 3.274], [7.686, 2.954, 6.959], [4.094, 10.037, 7.493], [1.369, 9.102, 8.702], [9.744, 8.595, 2.597], [3.701, 3.282, 3.34], [7.493, 1.118, 4.987], [8.847, 1.314, 9.314], [1.264, 6.299, 5.561], [2.355, 8.729, 1.602], [1.63, 9.178, 4.307], [4.614, 7.44, 3.557], [2.132, 1.2, 7.638], [6.173, 0.411, 9.769], [5.596, 6.787, 6.19], [3.133, 7.714, 6.581], [0.799, 1.752, 4.899], [6.008, 2.143, 3.35], [6.241, 5.03, 8.405], [0.942, 4.109, 4.045], [3.976, 5.049, 0.99], [4.63, 2.393, 8.463], [7.356, 0.188, 7.419], [8.893, 8.793, 8.548], [8.332, 6.541, 7.377], [10.363, 2.855, 1.841], [6.137, 4.986, 3.761], [2.952, 5.164, 8.123], [2.651, 6.874, 10.192], [3.545, 0.924, 4.785], [8.388, 3.611, 4.078], [0.33, 6.34, 8.445], [4.653, 2.183, 1.135], [0.091, 10.352, 0.732], [9.664, 5.33, 2.342], [7.886, 1.433, 1.468], [6.078, 8.236, 8.147], [0.108, 3.405, 7.505], [7.494, 6.961, 2.533], [5.45, 2.991, 6.102], [4.524, 10.18, 2.529], [9.271, 6.615, 4.47], [1.635, 6.697, 2.908], [0.152, 8.457, 6.477], [7.569, 6.527, 9.94], [1.312, 4.44, 10.227], [5.521, 9.371, 5.366], [7.064, 4.547, 1.397]]}}, "structure_relaxed_by_dft": {"cubic_cell_side_angstrom": 10.348, "positions_angstrom": {"Al": [[8.318, 8.123, 3.586], [2.622, 3.872, 4.558], [7.022, 2.83, 5.155], [9.153, 7.334, 6.068], [6.549, 6.565, 7.65], [7.903, 5.16, 2.958], [4.79, 8.5, 6.778], [7.165, 9.481, 8.909], [3.067, 10.271, 1.434], [2.703, 10.195, 8.542], [0.959, 2.142, 6.67], [7.16, 9.982, 5.785], [8.603, 1.629, 7.626], [6.888, 7.516, 0.941], [10.212, 9.591, 7.762], [7.349, 4.706, 9.946], [7.412, 1.58, 10.203], [10.043, 2.728, 3.714], [0.391, 5.752, 3.832], [4.746, 1.42, 9.911], [0.237, 4.55, 8.697], [4.206, 1.519, 3.147], [2.76, 5.865, 6.558], [5.09, 6.073, 4.656], [10.242, 4.38, 0.987], [9.432, 8.958, 0.833], [9.037, 6.992, 9.028], [1.866, 0.595, 4.162], [2.915, 5.115, 9.834], [5.386, 9.055, 3.579], [6.097, 3.33, 7.847], [7.548, 0.952, 3.173], [9.677, 1.292, 1.498], [1.104, 8.348, 2.765], [1.219, 7.483, 9.469], [1.639, 8.01, 5.663]], "Hf": [[5.299, 3.788, 2.116], [3.564, 6.996, 1.69], [3.908, 1.709, 6.613]], "O": [[2.524, 3.108, 6.139], [7.084, 9.5, 3.183], [8.116, 8.578, 5.339], [5.178, 7.706, 0.945], [7.723, 8.97, 0.39], [10.127, 7.518, 0.12], [3.591, 5.275, 5.1], [6.734, 3.055, 9.614], [9.174, 4.542, 9.858], [10.025, 0.795, 7.014], [3.354, 0.303, 10.099], [2.323, 1.043, 2.53], [9.393, 1.057, 3.251], [7.661, 2.955, 6.952], [4.083, 10.023, 7.469], [1.366, 9.072, 8.678], [9.728, 8.569, 2.588], [3.701, 3.278, 3.335], [7.503, 1.12, 4.984], [8.851, 1.362, 9.329], [1.26, 6.277, 5.554], [2.351, 8.705, 1.582], [1.628, 9.159, 4.291], [4.611, 7.421, 3.552], [2.126, 1.199, 7.63], [6.169, 0.416, 9.749], [5.595, 6.78, 6.174], [3.136, 7.695, 6.563], [0.792, 1.748, 4.893], [6.006, 2.131, 3.357], [6.21, 5.028, 8.396], [0.945, 4.095, 4.026], [3.981, 5.032, 0.995], [4.617, 2.386, 8.447], [7.369, 0.202, 7.425], [8.877, 8.76, 8.539], [8.305, 6.516, 7.369], [10.327, 2.866, 1.819], [6.137, 4.967, 3.767], [2.963, 5.146, 8.105], [2.646, 6.843, 10.173], [3.527, 0.927, 4.768], [8.38, 3.604, 4.07], [0.33, 6.326, 8.41], [4.648, 2.155, 1.15], [0.102, 10.326, 0.728], [9.647, 5.331, 2.336], [7.86, 1.436, 1.475], [6.059, 8.23, 8.133], [0.065, 3.373, 7.492], [7.469, 6.953, 2.535], [5.431, 2.987, 6.085], [4.511, 10.155, 2.526], [9.249, 6.594, 4.463], [1.644, 6.682, 2.909], [0.15, 8.439, 6.454], [7.529, 6.529, 9.932], [1.305, 4.427, 10.192], [5.52, 9.369, 5.358], [7.06, 4.541, 1.4]]}}, "run_times": ["melt and quench on the learned potential PET-MAD-S 1.6 (with VASP's single points, to correct its pressure), 6 runs (99 to 101 atoms): 2,658 to 2,806 s each on 4 vCPUs (Intel Xeon).", "r²SCAN+rVV10 relaxation in VASP, 6 runs (99 to 101 atoms): 201 to 369 s each on 16 vCPUs (AMD EPYC, Intel Xeon).", "r²SCAN response to a field in VASP, 4 runs (99 to 101 atoms): 625 to 837 s each on 16 vCPUs (AMD EPYC, Intel Xeon).", "r²SCAN+rVV10 force constants in VASP, 4 runs (99 to 101 atoms): 430 to 597 s each on 16 vCPUs (AMD EPYC).", "r²SCAN+rVV10 elastic constants in VASP, 6 runs (99 to 101 atoms): 553 to 894 s each on 16 vCPUs (AMD EPYC, Intel Xeon).", "HSE06 levels in VASP, 4 runs (99 to 101 atoms): 108 to 145 s each on 16 vCPUs (AMD EPYC, Intel Xeon).", "r²SCAN optical spectrum in VASP, 4 runs (99 to 101 atoms): 299 to 478 s each on 16 vCPUs (AMD EPYC, Intel Xeon)."]}